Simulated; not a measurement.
{"formula": "SrCu9Sn4", "space_group": "I4/mcm", "property": "surface energy and work function", "of": {"face": "(1 1 0)", "terminations": ["Sr, with Sn at 0.79 Å beneath it as cut", "Sn, with Cu at 0.11 Å beneath it as cut"]}, "method": {"name": "r²SCAN on a slab", "program": "dft", "known_error": "In our r²SCAN tests, work functions were 0.2 eV too low on average and up to 0.7 (37 faces of 16 crystals), and five elements' mean surface energies within 21% of measurement; compounds' are untested."}, "notes": ["The surface stress is rough: in our test on one face of a metal, it went from 0.8 to 1.9 N/m with the mesh and the thickness.", "The cut breaks 21.2 Sr–Cu (3.59 to 3.63 Å), 15.9 Cu–Sn (2.60 to 2.73 Å), 10.6 Sr–Sn (3.51 Å) and 5.3 Cu–Cu (2.57 Å) bonds per nm², for the two new faces together.", "The slab's two sides differ, so its energy and stress are their means, and any pair of numbers is in the order of the terminations.", "The slab is bare and stoichiometric. A learned potential (PET-OMat) chose its cut and starting positions, from which r²SCAN relaxed it, with its middle held. A reconstruction may have been missed, and no other thickness was tried.", "The values leave out spin–orbit coupling."], "structure": {"cell": {"a": 8.621, "c": 12.398}, "sites": [["Sr", "4a", 0, 0, 0.25], ["Cu", "4d", 0, 0.5, 0], ["Cu", "16k", 0.055, 0.2032, 0], ["Cu", "16l", 0.1077, 0.6077, 0.326], ["Sn", "16l", 0.1852, 0.6852, 0.1253]], "relaxed_in": "r²SCAN", "starting_structure": "a calculated one from the Materials Project", "slab": {"atoms": 56, "thickness_A": 12.2, "surface_cell": {"a": 8.69, "b": 8.69, "gamma": 91.0}}}, "values": {"mean_surface_energy_J_per_m2": 1.11, "work_function_eV": [2.58, 4.55], "mean_tensile_surface_stress_averaged_over_directions_N_per_m": 0.5, "outer_atoms_move_out_from_slab_middle_A": [{"Sr": -0.21}, {"Sn": 0.07}]}, "ground_state": {"method": "r²SCAN", "program": "dft", "energy_above_hull_meV_per_atom": 0, "magnetic_order": "none"}, "notes_on_the_results": {"notes": ["Another cut of this face gives 1.08 J/m²."]}, "run_times": {"this_property": ["The learned potential PET-OMat, first guess at the structure, which DFT may not use (28 atoms): 12 s on 4 vCPUs (AMD EPYC).", "The learned potential PET-OMat, screening and relaxations of candidate slabs, 3 runs (at most 112 atoms): from 2.7 min (1 face) to 4.8 min (12 faces) on 16 vCPUs (AMD EPYC), summing to 11 min.", "r²SCAN relaxation in a fixed cell, 2 runs (56 atoms, 25 k-points, cell with vacuum, 4 steps): 5 s each on one H100 GPU.", "r²SCAN relaxation in a fixed cell, 4 runs (cell with vacuum): from 63 s (56 atoms, 25 k-points, 5 steps) to 12 min (112 atoms, 15 k-points, 5 steps) on 16 vCPUs, summing to 19 min.", "r²SCAN single point, 5 runs: from 3.9 min (56 atoms, 49 k-points, cell with vacuum) to 10 min (28 atoms, 490 k-points) on 4 vCPUs, summing to 33 min.", "r²SCAN single point, 5 runs: from 2.6 min (56 atoms, 49 k-points, cell with vacuum) to 23 min (112 atoms, 28 k-points, cell with vacuum) on 16 vCPUs, summing to 37 min.", "Together these used 20 vCPU-hours and 10 s of an H100.", "These runs were for 6 cuts of its faces together."]}}